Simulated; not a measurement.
{"formula": "LiFePtO4", "space_group": "Imma", "property": "orbital make-up of the electronic states", "method": {"name": "r²SCAN+U (U = 2.5 eV on Fe), with Löwdin's projections of the states", "program": "our DFT code", "known_error": "In our tests on eleven compounds of Cr to Ni, VASP's U, which acts on other orbitals than our DFT code's, gave the d states 1 to 9 points more of the valence edge, in one made the lowest empty state another band's, and moved the d states' centre up by up to 0.4 eV and the anion's p down by up to 0.6 in the five where those were compared, while another choice of orbitals often changes a share by 10 to 60% of itself."}, "notes": ["Our DFT code projects the states on free atoms' orbitals, made orthogonal by Löwdin's method, and our own script averages over energy, so counts and shares are approximate.", "A shell's centre is the mean energy of the middle 80% of its filled states, over all its element's atoms, and its marks are the means around their 10% and 90% points. Its count includes its share of the bonds, so a formally empty shell has one too.", "What a shell has below the lowest energy that is counted, as in the 2s bands of N, O and F, is left out, so its count can be short.", "Energies are from the valence-band top, and states are counted down to −12 eV. A shell may have gaps between its marks, so its centre is a mean and needn't be a level. Weight in a distant band can pull a mark far out, and the centre too.", "The U lowers the filled states of the shell that it acts on and raises the empty ones, so these figures depend on its size.", "The shares of the highest filled and the lowest empty state are means over any states that are degenerate with them. Those within 0.3 eV can differ, since a flatter band nearby can outweigh that state.", "The rest of the states lies in shells that aren't named, such as most elements' outer s, or in no orbital, as between the atoms. Most metals' empty p shells aren't projected on, so their neighbours' counts and shares take in part of that weight.", "These states are calculated without spin–orbit coupling, which would split Pt 5d.", "The remaining notes are on the crystal's structure and ground state.", "In our tests on oxides, the gap in r²SCAN with a U missed measured ones by 0.5 eV on average, and was about as often too wide as too narrow.", "r²SCAN+U can choose the wrong magnetic order, or give one to a crystal that really has none."], "values": {"filled_shells": {"Fe 3d": {"electrons_per_atom": 5.6, "centre_eV": -6.39, "lower_mark_eV": -7.8, "upper_mark_eV": -2.6}, "Pt 5d": {"electrons_per_atom": 7.6, "centre_eV": -4.0, "lower_mark_eV": -7.1, "upper_mark_eV": -0.9}, "O 2p": {"electrons_per_atom": 5.0, "centre_eV": -3.85, "lower_mark_eV": -6.9, "upper_mark_eV": -1.2}}, "shares_within_0.3_eV_of_the_valence_band_top_percent": {"O 2p": 70, "Pt 5d": 16, "Fe 3d": 12, "the rest": 2}, "shares_within_0.3_eV_of_the_conduction_band_bottom_percent": {"Fe 3d": 65, "Pt 5d": 18, "O 2p": 13, "the rest": 4}, "shares_of_the_highest_filled_state_percent": {"O 2p": 71, "Pt 5d": 18, "Fe 3d": 11, "the rest": 1}, "shares_of_the_lowest_empty_state_percent": {"Fe 3d": 39, "Pt 5d": 33, "O 2p": 19, "the rest": 9}}, "structure": {"cell": {"a": 5.934, "b": 6.121, "c": 8.507}, "sites": [["Li", "4e", 0, 0.25, 0.6399], ["Fe", "4c", 0.25, 0.25, 0.25], ["Pt", "4a", 0, 0, 0], ["O", "8h", 0, 0.0257, 0.2381], ["O", "8i", 0.2242, 0.25, 0.0083]], "relaxed_in": "r²SCAN+U (U = 2.5 eV on Fe)", "starting_structure": "a calculated one, made by putting other elements into a structure from the Materials Project or the Crystallography Open Database and relaxing it with the learned potential PET-OMat"}, "ground_state": {"method": "r²SCAN+U", "program": "our DFT code", "energy_above_hull_meV_per_atom": 0, "magnetic_order": "antiferromagnetic"}, "run_times": {"this_property": ["Our DFT code, r²SCAN+U single point with density of states (28 atoms, 60 k-points, 630-point k-mesh for the density of states, spin-polarised): 77 s on 16 vCPUs (Intel Xeon)."]}}